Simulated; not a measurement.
{"formula": "BaSrGeO4", "space_group": "P2_1/m", "property": "spin–orbit splittings at the band edges", "method": {"name": "r²SCAN with spin–orbit coupling", "program": "dft", "known_error": "In our tests on 11 semiconductors with no atom heavier than tellurium, r²SCAN's split-off energies were typically 5% under the measured ones (in Carrier and Wei, arXiv:cond-mat/0403409), while its gaps are usually too narrow, and its spin splittings have had only one test against measurement (Sakano et al., arXiv:1205.3005)."}, "notes": ["The bands, and so the gap, were made self-consistent with spin–orbit coupling, with no atom moved.", "The crystal has an inversion, which with time reversal keeps every level twofold, so no band's spins are split.", "The remaining notes are on the crystal's structure and ground state.", "The gap in r²SCAN is typically 20 to 30% too narrow, by our tests."], "caution": "The crystal's structure or ground state is in some doubt; see the notes after the results.", "values": {"r²SCAN_gap_without_the_coupling_eV": 4.51, "r²SCAN_gap_with_the_coupling_eV": 4.52, "valence_top_at": "Γ", "conduction_bottom_at": "Γ", "valence_spin_splitting_meV": 0, "valence_spin_splitting_coefficient_α_eV_Å": 0, "conduction_spin_splitting_meV": 0, "conduction_spin_splitting_coefficient_α_eV_Å": 0}, "structure": {"cell": {"a": 5.833, "b": 5.937, "c": 7.264, "beta": 109}, "sites": [["Ba", "2e", 0.203, 0.25, 0.427], ["Sr", "2e", 0.3057, 0.25, 0.9656], ["Ge", "2e", 0.7445, 0.25, 0.8094], ["O", "2e", 0.9167, 0.25, 0.0578], ["O", "2e", 0.9354, 0.25, 0.6645], ["O", "4f", 0.4571, 0.5188, 0.2414]], "relaxed_in": "r²SCAN", "starting_structure": "a calculated one from the Alexandria database"}, "ground_state": {"method": "r²SCAN", "program": "dft", "energy_above_hull_meV_per_atom": 62, "magnetic_order": "none"}, "notes_on_the_results": {"notes": ["Without the coupling, neither edge is a threefold level that lies clear of the other bands, so no split-off energy is given.", "The remaining notes are on the crystal's structure and ground state.", "The crystal lies 62 meV per atom above another structure of this formula, one built by analogy with a form of SrPbGeO₄, in space group P2_12_12_1."]}, "run_times": {"this_property": ["r²SCAN+SOC single point with band energies (14 atoms, 40 k-points, with a search for the band edges over many further k-points): 12 s on 16 vCPUs (AMD EPYC)."]}}